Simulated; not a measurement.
{"formula": "TbHS", "space_group": "P-6m2", "property": "refractive index and optical absorption", "method": {"name": "r²SCAN by independent particles, moved to HSE06's gap, without excitons, local fields, phonons or spin–orbit coupling", "program": "our DFT code", "known_error": "We have no test with 4f electrons held in the core, and in our tests on 54 other crystals with direct gaps over 1.2 eV, it missed the refractive index measured below the gap by 3% on average."}, "notes": ["The 4f electrons of Tb are held in the core, so every transition from or to them is missing, and the real crystal can absorb light below these onsets.", "The onsets share the error of HSE06's gap. In our tests on six semiconductors with 4f electrons in the core, HSE06's gap was narrower than the measured one, mostly an edge of absorption, by 0.35 eV on average and by up to 0.6.", "The remaining notes are on the crystal's structure and ground state.", "Tb is calculated as trivalent, with its 4f electrons held in the core, so their moment and levels are left out. Its PAW file is pslibrary's, regenerated with an added f projector that was set by agreement with VASP.", "The gap in r²SCAN is usually too narrow, but the 4f levels that are left out, above all Pr's and Tb's, can really lie inside a wide gap, and make the real one narrower still."], "caution": "Some of these results are doubtful; see the notes after them.", "values": {"refractive_index_at_long_wavelengths": 2.61, "electronic_permittivity": 6.8, "refractive_index_at_589_nm": 2.76, "refractive_index_at_589_nm_by_polarisation": {"across c": 2.78, "along c": 2.72}, "birefringence_at_long_wavelengths": 0.037, "birefringence_at_589_nm": 0.066, "abbe_number": null, "onset_of_direct_absorption_at_1_per_μm_eV": 3.04, "onset_above_band_gap_eV": 0.6, "onset_of_direct_absorption_at_10_per_μm_eV": 4.0, "direct_absorption_at_589_nm_per_μm": 0, "efficiency_of_an_ideal_solar_cell_0.5_μm_thick_by_direct_absorption_percent": 3.2}, "structure": {"cell": {"a": 3.757, "c": 3.756}, "sites": [["Tb", "1a", 0, 0, 0], ["H", "1c", "1/3", "2/3", 0], ["S", "1f", "2/3", "1/3", 0.5]], "relaxed_in": "r²SCAN", "starting_structure": "a calculated one from the Open Quantum Materials Database"}, "ground_state": {"method": "r²SCAN", "program": "our DFT code", "energy_above_hull_meV_per_atom": 0, "magnetic_order_without_4f_moments": "none"}, "notes_on_the_results": {"notes": ["Every transition is moved up by 0.43 eV, which makes the least direct gap 3.04 eV, as in HSE06. The band gap in HSE06 is 2.44 eV, and without phonons nothing is absorbed between the two.", "The transition across r²SCAN's least direct gap, at A, is allowed: its Kane energy 2|p|²/m is 11.13 eV, as a mean over polarisations (17 across c and 0.00 along c). That is summed over the 2 transitions within about 0.03 eV of the lowest.", "Some polarisation reaches 1 per μm at 3.04 eV, and at 4.03 eV all of them do, a spread of 1.00 eV. By axis, it is first reached at 3.04 eV across c and 4.03 eV along c.", "Up to 10 eV, the mean ε₂, smoothed by 0.1 eV, has peaks of 12 at 4.9 eV and 12 at 6.5 eV.", "The mean index rises by 0.1331 from 656 to 486 nm, for an Abbe number of 13.2, which doesn't count, since with phonons the crystal would absorb some of that light across its indirect gap.", "Sunlight (AM1.5G) offers 7.0 mA/cm² above the band gap of 2.44 eV, of which a film 500 nm thick on a mirror, with no reflection at its front, absorbs 1.6 by direct transitions. With only the radiative loss of a perfect absorber with that gap, a film's efficiency would be 3.2%. With so indirect a gap a real film also absorbs with a phonon's help, as silicon does, and could be far more efficient."]}, "run_times": {"this_property": ["Our DFT code, HSE06 single point (3 atoms, 6×6×6 k-mesh): 6 s on 16 vCPUs (Intel Xeon).", "Our DFT code, r²SCAN single point with independent-particle optics (3 atoms, 8×8×8 k-mesh, 25 bands, k·p interpolation between the k-points): 24 s on 4 vCPUs (Intel Xeon).", "Our DFT code, r²SCAN single point with independent-particle optics (3 atoms, 8×8×8 k-mesh, 1 k-point for the optics, 11 empty bands): 6 s on 4 vCPUs (Intel Xeon).", "Together these used 3.6 vCPU-minutes."]}}